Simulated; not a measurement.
{"material": "amorphous SiO₂/largely crystalline HfO₂ with an oxide layer of 75% Zr and 25% Hg", "family": "dipole layers between amorphous silica and largely crystalline hafnia", "design": {"dopant": "Zr", "codopant": "Hg", "share": 25}, "added_cations_1e14_per_cm2": {"Hg": 1.81, "Zr": 5.44}, "method": "Learned potentials made this structure. NEP89 quenched the two films, and PET-MAD relaxed them, and then, with every mass set to 25 u, melted the middle of the stack at 5000 K, held it at 3200 K for 4.5 ps, cooled it to 1400 K in 9 ps and then to 100 K, and relaxed it. r²SCAN at 500 eV (PAW, Γ point, dipole correction) then relaxed it for up to 12 steps, towards 0.12 eV/Å. Atoms tagged 0 stayed where the potentials put them, and those tagged 2 moved as one body. The undoped stacks' and crystalline oxides' values were calculated beforehand in the DFT code, with the same PAW files. A threshold shift is the vacuum step of a blank, which is the same stack with a layer of HfO₂, less this stack's.", "check_against_measurements": "This method missed its check: for six elements, differences between mean shifts were 0.32 V off, where 0.25 was allowed and predicting no change gives 0.44. That supports a large change's direction, and not its size. The other quantities are unchecked. No measured shift was compared for Hg. No measured shift was compared for Zr.", "limits": "There is no silicon channel, gate metal or fixed charge, and the layer was put at the interface by hand. The potentials have no explicit long-range electrostatics. PET-MAD's energies favour large dipoles more than r²SCAN's do, so it probably exaggerates differences between layers. The slab's free faces can set its gap. The melt's height is fixed by an assumed volume for each oxide, which the added thickness mostly repeats.", "note": "This is one small glass. Its step scatters from glass to glass by 0.6 to 1.2 V, depending on the layer, so only the mean of many is a prediction. A state's shares are as the DFT code divides it among the atoms, and another division would give other shares.", "zero_of_the_shifts": "The blank only adds HfO₂ to HfO₂, which should shift nothing, yet its vacuum step lies 0.26 ± 0.05 V from that of the stack with no layer, for an unknown cause. So the zero of these shifts is unsure by about that much, and those from the blank were mostly more negative than the measured ones.", "threshold_shift_of_all_cells_V": {"mean": -0.465, "standard_error": 0.078, "cells": 104, "mean_from_the_stack_with_no_layer": -0.166}, "r2SCAN": {"vacuum_step_hafnia_less_silica_eV": -1.954, "slab_gap_eV": 2.948, "highest_filled_state_shares": {"O": 0.94, "Si": 0.02, "Hf": 0.01, "Zr": 0.02, "Hg": 0.0}, "lowest_empty_state_shares": {"O": 0.5, "Si": 0.0, "Hf": 0.11, "Zr": 0.03, "Hg": 0.36}, "threshold_shift_V": 0.899, "largest_force_left_eV_per_angstrom": 0.118, "dopants": {"Hg": {"effective_coordination_number": 2.44, "oxygen_bond_angstrom": 2.126, "share_of_its_oxygens_on_Si": 0.0, "share_of_its_oxygens_on_Hf": 0.8}, "Zr": {"effective_coordination_number": 4.89, "oxygen_bond_angstrom": 2.06, "share_of_its_oxygens_on_Si": 0.46, "share_of_its_oxygens_on_Hf": 0.46}}, "Si_O_Si_bridges": 40, "oxygens_on_one_Si": 16, "O_O_bonds": 0}, "structure_from_the_learned_potentials": {"cell_angstrom": [10.5, 10.5, 29.0], "elements": "O Si O O O Si Si Si Si O O Si O O Si O O Si O O O Si O O O O O Si Si Si O O O O O Si O Si O Si O O O Si Si O O O Si Si O O Si O Si O O O O O O Si O O Si O O O O O O Si Hf O O Hf O Hf O Hf O O Hf O Hf O O O O O Hf Hf Hf O O Hf O O O Hf O Hf O Hf O O O O Hf Hf Hf Hf O Hf O O O Hf O O O O O Hf O Hf O O O O Hf O O O O Hf O O O O O Hf O O Zr Hg Zr Hg O O O Zr Zr O O O O O O O Zr O O Zr O O", "tags": "0001011010000111101011011110001101000101110000011001111010000110010101112222112111222211111122212211222211112211122221122121221111122111212222111111111111111111111111", "positions_angstrom": [[9.705, 2.914, 5.186], [5.353, 4.503, 6.597], [2.316, 9.972, 5.711], [5.968, 3.55, 10.416], [0.91, 6.389, 7.526], [1.805, 5.371, 17.046], [6.63, 9.276, 10.807], [0.956, 6.766, 5.927], [1.945, 8.534, 10.924], [6.154, 0.969, 7.792], [7.594, 1.298, 5.624], [10.492, 2.656, 8.336], [0.578, 3.699, 7.241], [7.894, 8.404, 10.154], [4.742, 2.584, 10.868], [1.595, 7.389, 9.856], [2.046, 9.948, 10.14], [9.18, 1.547, 5.962], [5.621, 9.987, 9.773], [6.654, 5.392, 6.217], [4.217, 6.072, 10.807], [4.522, 7.243, 11.914], [1.204, 1.643, 8.714], [8.141, 4.036, 11.803], [10.373, 6.551, 13.729], [5.084, 1.712, 12.134], [2.284, 5.614, 12.374], [7.882, 5.614, 7.223], [3.874, 9.891, 6.247], [2.011, 6.292, 8.712], [8.974, 10.397, 15.834], [6.566, 6.146, 9.952], [5.508, 2.968, 6.08], [3.227, 8.244, 11.833], [10.183, 0.298, 5.613], [0.75, 9.684, 6.176], [4.953, 0.424, 5.544], [7.964, 6.9, 9.556], [9.308, 1.839, 7.561], [2.982, 5.035, 11.05], [10.088, 0.114, 10.104], [3.488, 3.52, 11.41], [0.666, 5.363, 5.104], [6.073, 1.426, 6.226], [3.725, 6.947, 6.41], [9.153, 5.271, 6.378], [5.13, 4.514, 8.218], [2.202, 4.945, 9.597], [9.404, 4.416, 10.828], [10.303, 4.247, 5.919], [4.221, 5.457, 5.952], [9.805, 3.387, 9.608], [0.91, 0.1, 9.159], [9.479, 8.932, 13.734], [6.293, 4.671, 9.332], [3.804, 10.355, 7.811], [1.544, 8.555, 14.509], [2.442, 7.147, 5.474], [4.506, 8.368, 6.172], [0.769, 9.697, 7.809], [0.193, 8.203, 5.71], [8.674, 8.958, 15.201], [7.471, 10.31, 11.728], [7.91, 7.113, 7.873], [4.909, 0.551, 8.761], [0.625, 8.636, 11.978], [7.689, 4.542, 8.444], [4.252, 1.766, 9.56], [3.37, 6.848, 8.006], [5.789, 8.213, 11.66], [9.168, 5.968, 10.188], [0.406, 8.059, 13.544], [0.949, 6.586, 23.457], [0.94, 2.584, 21.889], [0.948, 5.11, 22.074], [4.447, 1.332, 23.47], [7.169, 8.558, 14.92], [2.734, 8.41, 18.448], [2.698, 5.436, 23.89], [0.998, 0.282, 19.706], [7.534, 5.675, 14.561], [3.79, 1.489, 15.709], [6.196, 3.996, 22.363], [6.199, 0.184, 23.896], [0.945, 1.329, 23.469], [7.945, 10.363, 22.075], [6.289, 9.983, 20.314], [2.061, 1.492, 18.517], [2.547, 9.557, 20.224], [9.67, 7.192, 19.326], [5.709, 7.195, 14.944], [2.116, 2.213, 16.655], [7.947, 6.585, 23.46], [4.443, 7.833, 21.882], [0.947, 10.364, 22.068], [9.553, 3.423, 18.53], [2.695, 2.626, 23.844], [7.942, 2.586, 21.884], [1.173, 0.764, 15.576], [9.246, 8.8, 18.295], [6.199, 7.876, 23.837], [7.946, 1.334, 23.468], [4.448, 10.361, 22.081], [2.697, 3.994, 22.368], [2.146, 3.153, 14.22], [3.229, 0.371, 13.444], [7.765, 2.333, 15.194], [4.428, 8.611, 15.157], [6.196, 9.247, 22.365], [9.696, 9.25, 22.354], [5.784, 9.527, 18.503], [3.915, 2.25, 13.757], [9.792, 1.229, 13.158], [4.447, 6.58, 23.465], [2.69, 7.878, 23.835], [9.689, 2.63, 23.846], [7.942, 7.835, 21.875], [0.522, 6.024, 20.039], [2.359, 6.834, 19.869], [9.698, 5.441, 23.888], [4.446, 5.109, 22.074], [9.955, 1.68, 19.573], [9.697, 7.881, 23.825], [4.213, 6.176, 20.244], [4.443, 2.582, 21.884], [2.695, 9.247, 22.36], [5.517, 3.472, 14.075], [0.79, 9.38, 18.22], [0.726, 5.061, 18.28], [7.823, 10.366, 18.252], [6.865, 6.036, 18.128], [9.698, 0.186, 23.885], [6.197, 5.434, 23.888], [9.811, 4.396, 20.288], [3.921, 9.66, 17.538], [8.029, 0.928, 19.932], [2.692, 0.184, 23.888], [4.717, 7.761, 19.079], [7.946, 5.113, 22.072], [0.949, 7.835, 21.871], [6.194, 2.627, 23.839], [9.695, 3.998, 22.369], [5.895, 5.24, 19.684], [9.315, 7.832, 16.252], [9.809, 1.63, 15.14], [6.439, 1.866, 16.673], [0.984, 4.643, 13.539], [4.182, 2.681, 19.314], [10.486, 2.719, 16.842], [2.438, 6.838, 17.231], [0.174, 4.293, 11.797], [2.958, 9.947, 15.064], [7.408, 3.826, 13.694], [4.857, 6.525, 13.309], [9.571, 3.945, 14.434], [2.789, 4.097, 17.005], [9.568, 9.793, 20.166], [5.691, 6.118, 16.64], [7.257, 7.972, 18.218], [0.886, 5.371, 15.698], [9.31, 5.697, 15.54], [8.498, 5.05, 17.376], [7.764, 2.67, 18.92], [9.416, 10.295, 11.922], [5.465, 1.252, 18.392], [3.108, 4.322, 20.198]]}, "structure_after_r2SCAN": {"cell_angstrom": [10.5, 10.5, 29.0], "elements": "O Si O O O Si Si Si Si O O Si O O Si O O Si O O O Si O O O O O Si Si Si O O O O O Si O Si O Si O O O Si Si O O O Si Si O O Si O Si O O O O O O Si O O Si O O O O O O Si Hf O O Hf O Hf O Hf O O Hf O Hf O O O O O Hf Hf Hf O O Hf O O O Hf O Hf O Hf O O O O Hf Hf Hf Hf O Hf O O O Hf O O O O O Hf O Hf O O O O Hf O O O O Hf O O O O O Hf O O Zr Hg Zr Hg O O O Zr Zr O O O O O O O Zr O O Zr O O", "tags": "0001011010000111101011011110001101000101110000011001111010000110010101112222112111222211111122212211222211112211122221122121221111122111212222111111111111111111111111", "positions_angstrom": [[9.705, 2.914, 5.186], [5.353, 4.503, 6.597], [2.316, 9.972, 5.711], [5.957, 3.584, 10.418], [0.91, 6.389, 7.526], [1.712, 5.695, 16.925], [6.622, 9.292, 10.805], [0.956, 6.766, 5.927], [1.95, 8.574, 10.882], [6.154, 0.969, 7.792], [7.594, 1.298, 5.624], [10.492, 2.656, 8.336], [0.578, 3.699, 7.241], [7.879, 8.435, 10.144], [4.756, 2.596, 10.848], [1.595, 7.395, 9.855], [2.069, 9.977, 10.094], [9.18, 1.547, 5.962], [5.594, 9.982, 9.778], [6.654, 5.392, 6.217], [4.245, 6.086, 10.824], [4.506, 7.283, 11.918], [1.204, 1.643, 8.714], [8.127, 4.129, 11.695], [10.331, 6.726, 13.595], [5.106, 1.745, 12.121], [2.297, 5.673, 12.346], [7.882, 5.614, 7.223], [3.874, 9.891, 6.247], [2.011, 6.292, 8.712], [8.942, 10.452, 15.878], [6.582, 6.165, 9.942], [5.508, 2.968, 6.08], [3.23, 8.295, 11.795], [10.183, 0.298, 5.613], [0.75, 9.684, 6.176], [4.953, 0.424, 5.544], [7.968, 6.937, 9.54], [9.308, 1.839, 7.561], [2.997, 5.064, 11.043], [10.075, 0.142, 10.055], [3.498, 3.539, 11.432], [0.666, 5.363, 5.104], [6.073, 1.426, 6.226], [3.725, 6.947, 6.41], [9.153, 5.271, 6.378], [5.13, 4.514, 8.218], [2.226, 4.948, 9.594], [9.417, 4.482, 10.762], [10.303, 4.247, 5.919], [4.221, 5.457, 5.952], [9.809, 3.406, 9.589], [0.912, 0.108, 9.137], [9.505, 9.133, 13.663], [6.298, 4.693, 9.325], [3.804, 10.355, 7.811], [1.521, 8.718, 14.485], [2.442, 7.147, 5.474], [4.506, 8.368, 6.172], [0.769, 9.697, 7.809], [0.193, 8.203, 5.71], [8.602, 9.102, 15.053], [7.451, 10.36, 11.7], [7.91, 7.113, 7.873], [4.909, 0.551, 8.761], [0.643, 8.756, 11.926], [7.689, 4.542, 8.444], [4.256, 1.781, 9.548], [3.37, 6.848, 8.006], [5.802, 8.222, 11.676], [9.2, 6.027, 10.134], [0.41, 8.218, 13.488], [0.693, 7.136, 23.208], [0.685, 3.134, 21.64], [0.693, 5.659, 21.824], [4.191, 1.882, 23.221], [7.115, 8.797, 14.643], [2.464, 8.826, 18.242], [2.443, 5.986, 23.64], [0.767, 0.705, 19.47], [7.471, 5.853, 14.406], [3.734, 1.771, 15.588], [5.94, 4.545, 22.114], [5.943, 0.734, 23.647], [0.689, 1.879, 23.22], [7.689, 10.913, 21.826], [6.048, 10.446, 20.073], [1.846, 1.911, 18.348], [2.323, 10.032, 19.999], [9.184, 7.528, 18.934], [5.706, 7.4, 14.892], [2.043, 2.529, 16.426], [7.692, 7.135, 23.211], [4.188, 8.383, 21.633], [0.691, 10.914, 21.819], [9.435, 3.787, 18.354], [2.44, 3.176, 23.595], [7.686, 3.135, 21.635], [1.076, 0.98, 15.51], [8.946, 9.343, 17.998], [5.944, 8.425, 23.588], [7.69, 1.884, 23.219], [4.192, 10.91, 21.832], [2.441, 4.544, 22.119], [2.056, 3.333, 14.24], [3.117, 0.578, 13.376], [7.7, 2.47, 15.052], [4.436, 8.837, 15.103], [5.941, 9.797, 22.116], [9.44, 9.8, 22.105], [5.496, 10.019, 18.259], [3.853, 2.436, 13.628], [9.736, 1.381, 13.103], [4.192, 7.13, 23.216], [2.435, 8.428, 23.586], [9.434, 3.18, 23.597], [7.687, 8.385, 21.626], [0.191, 6.561, 19.764], [2.077, 7.295, 19.693], [9.442, 5.99, 23.638], [4.19, 5.659, 21.825], [9.731, 2.105, 19.491], [9.442, 8.43, 23.576], [4.005, 6.666, 19.972], [4.188, 3.131, 21.635], [2.44, 9.796, 22.111], [5.477, 3.615, 13.989], [0.547, 9.744, 18.036], [0.574, 5.478, 18.126], [7.567, 10.913, 18.025], [7.022, 6.541, 18.144], [9.442, 0.736, 23.636], [5.941, 5.984, 23.639], [9.543, 4.919, 20.051], [3.582, 10.099, 17.252], [7.771, 1.4, 19.727], [2.436, 0.733, 23.639], [4.427, 8.323, 18.89], [7.691, 5.662, 21.823], [0.693, 8.384, 21.622], [5.938, 3.176, 23.59], [9.439, 4.547, 22.12], [5.818, 5.867, 19.597], [9.146, 7.942, 16.085], [9.718, 1.799, 15.07], [6.27, 2.262, 16.492], [0.915, 4.81, 13.482], [3.983, 3.177, 19.072], [10.349, 3.012, 16.68], [2.344, 7.166, 17.088], [0.183, 4.369, 11.732], [2.925, 10.145, 15.02], [7.365, 3.994, 13.571], [4.771, 6.62, 13.354], [9.488, 4.117, 14.306], [2.688, 4.415, 16.925], [9.287, 10.197, 19.903], [5.841, 6.446, 16.654], [6.982, 8.547, 17.915], [0.811, 5.606, 15.572], [9.218, 5.878, 15.428], [8.428, 5.326, 17.233], [7.596, 3.124, 18.696], [9.389, 10.425, 11.87], [5.202, 1.71, 18.187], [2.943, 4.818, 19.925]]}, "run_times": ["melt and quench of 2 cells with the learned potential PET-MAD, 64 runs (166 atoms): 2,075 to 6,027 s each on 4 vCPUs (AMD EPYC, Intel Xeon).", "r²SCAN relaxation, 120 runs (166 atoms): 161 to 1,134 s each on 16 vCPUs (AMD EPYC, Intel Xeon).", "HSE06 single point, 3 runs (166 atoms): 475 to 554 s each on 16 vCPUs (AMD EPYC)."]}